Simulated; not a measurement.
{"formula": "Sr2Au4In5", "space_group": "Immm", "property": "electric field gradients and quadrupole couplings", "method": {"name": "r²SCAN", "program": "dft", "known_error": "These runs use's own PAW data, which differ from the ground state's."}, "notes": ["The gradients are for atoms at rest. Vzz is the tensor's principal value of largest size. A coupling is the size of eQVzz/h, for the isotope's tabulated quadrupole moment Q (Stone, IAEA, INDC(NDS)-0833, 2021). A site's number counts its element's sites in the structure's order.", "Spin–orbit coupling is left out, which can move the gradients at and beside Au and In. In our tests it moved some heavy elements' by next to nothing, and Bi's in Bi₂Se₃ by over half.", "At Sr, In1 and In2, a coarser mesh of k-points may change the gradient by up to a quarter, or by 0.04 × 10²¹ V/m² where it is small."], "structure": {"cell": {"a": 6.101, "b": 9.278, "c": 9.431}, "sites": [["Sr", "4i", 0, 0, 0.2183], ["Au", "8l", 0, 0.3372, 0.2518], ["In", "2b", 0, 0.5, 0.5], ["In", "8n", 0.2508, 0.3148, 0]], "relaxed_in": "r²SCAN", "starting_structure": "a calculated one from the Alexandria database"}, "values": {"sites": {"Sr": {"Vzz_1e21_V_per_m2": 6.0, "asymmetry": 0.4, "isotope": "87Sr", "quadrupole_coupling_size_MHz": 44.2, "highest_NQR_line_MHz": 7.27}, "Au": {"Vzz_1e21_V_per_m2": -13.1, "asymmetry": 0.15, "Vzz_axis": "at 12° to its shortest bond (to In)", "isotope": "197Au", "quadrupole_coupling_size_MHz": 173, "highest_NQR_line_MHz": 87.0}, "In1": {"Vzz_1e21_V_per_m2": -12.8, "asymmetry": 0.28, "isotope": "115In", "quadrupole_coupling_size_MHz": 238, "highest_NQR_line_MHz": 39.4}, "In2": {"Vzz_1e21_V_per_m2": 9.08, "asymmetry": 0.79, "isotope": "115In", "quadrupole_coupling_size_MHz": 169, "highest_NQR_line_MHz": 26.8}}}, "ground_state": {"method": "r²SCAN", "program": "dft", "energy_above_hull_meV_per_atom": 108, "magnetic_order": "none"}, "notes_on_the_results": {"notes": ["By Löwdin's projections in the DFT code, Au's d orbitals hold 9.67 electrons, and dxy + dx²−y² − (dxz + dyz)/2 − dz² is +0.05, with z along the axis of Vzz. These counts move charge from anions to cations, so they compare only between sites with like neighbours, and to about 0.03 electron. A positive imbalance makes Vzz more positive, but uneven p orbitals, which aren't counted, often outweigh it.", "The gradient at Au is less sure than the known error says. Those of linear gold(I) were 11 to 38% too small, and those of square-planar gold(III) up to 1.9 mm/s off, most of all where the measured one is near zero."]}, "run_times": {"this_property": ["r²SCAN single point with electric field gradients (11 atoms, 768 k-points): 96 s on 4 vCPUs (Intel Xeon).", "r²SCAN single point with electric field gradients on a coarser k-mesh as a check (11 atoms, 320 k-points): 69 s on 4 vCPUs (Intel Xeon).", "r²SCAN single point (11 atoms, 360 k-points): 16 s on 16 vCPUs (Intel Xeon).", "Together these used 15 vCPU-minutes."]}}